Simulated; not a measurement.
{"formula": "Ba2CaTe3", "space_group": "Fddd", "property": "electric field gradients and quadrupole couplings", "method": {"name": "r²SCAN+rVV10", "program": "dft", "known_error": "In our tests on 74 crystals, 83 quadrupole couplings of various elements lay typically 10% from the measured ones, and within 25% four times in five, though small ones can be far off."}, "notes": ["The gradients are for atoms at rest. Vzz is the tensor's principal value of largest size. A coupling is the size of eQVzz/h, for the isotope's tabulated quadrupole moment Q (Stone, IAEA, INDC(NDS)-0833, 2021). A site's number counts its element's sites in the structure's order.", "Spin–orbit coupling is left out, which can move the gradients at and beside Te. In our tests it moved some heavy elements' by next to nothing, and Bi's in Bi₂Se₃ by over half.", "The remaining notes are on the crystal's structure and ground state.", "The gap in r²SCAN+rVV10 is typically 20 to 30% too narrow, by our tests.", "With spin–orbit coupling a gap in r²SCAN+rVV10 is usually too narrow, so it needn't be nearer the real one than the gap without."], "caution": "The crystal's structure or ground state is in some doubt; see the notes after the results.", "values": {"sites": {"Ba1": {"Vzz_1e21_V_per_m2": -2.35, "asymmetry": 0.79, "Vzz_axis": "at 44° to its shortest bond (to Te)", "isotope": "137Ba", "quadrupole_coupling_size_MHz": 13.4, "highest_NQR_line_MHz": 7.36}, "Ba2": {"Vzz_1e21_V_per_m2": -2.82, "asymmetry": 0.74, "Vzz_axis": "at 17° to its shortest bond (to Te)", "isotope": "137Ba", "quadrupole_coupling_size_MHz": 16.1, "highest_NQR_line_MHz": 8.73}, "Ca": {"Vzz_1e21_V_per_m2": 0.27, "asymmetry": 0.38, "isotope": "43Ca", "quadrupole_coupling_size_MHz": 0.269, "highest_NQR_line_MHz": 0.057}, "Te1": {"Vzz_1e21_V_per_m2": -5.68, "asymmetry": 0.1}, "Te2": {"Vzz_1e21_V_per_m2": -4.55, "asymmetry": 0.31}}}, "structure": {"origin_choice": 2, "cell": {"a": 9.608, "b": 13.616, "c": 28.826}, "sites": [["Ba", "16g", 0.125, 0.125, 0.0431], ["Ba", "16g", 0.125, 0.125, 0.3731], ["Ca", "16g", 0.125, 0.125, 0.5412], ["Te", "16e", 0.3948, 0.125, 0.125], ["Te", "32h", 0.1152, 0.3663, 0.7119]], "relaxed_in": "r²SCAN+rVV10", "starting_structure": "a calculated one from the Alexandria database"}, "ground_state": {"method": "r²SCAN+rVV10", "program": "dft", "energy_above_hull_meV_per_atom": 32, "magnetic_order": "none"}, "notes_on_the_results": {"notes": ["The remaining notes are on the crystal's structure and ground state.", "Another structure of this formula, one from OQMD in space group P-3m1, lies 7 meV per atom below the crystal.", "The ground state's band edges weren't searched for again with spin–orbit coupling, so its gap with that may be too wide."]}, "run_times": {"this_property": ["r²SCAN+rVV10 single point with electric field gradients (24 atoms, 48 k-points): 24 s on 16 vCPUs (AMD EPYC)."]}}